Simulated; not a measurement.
{"formula": "InAsS4", "space_group": "I-4", "property": "point defect", "of": {"defect": "S on As's site"}, "method": {"name": "HSE06 supercell at one k-point, with the atoms held where r²SCAN+rVV10 left them after a search in PBEsol, and corrected for its size", "program": "VASP 6.6.1, with our DFT code for the band gap and the permittivities, and pydefect 0.10.1 for the correction"}, "notes": ["Charges from +1 to −1 were calculated, in a supercell of 48 atoms whose images lie 11.4 Å apart. There, at one mean-value k-point, away from Γ, VASP relaxed twelve defect structures with PBEsol, and then, with r²SCAN+rVV10, the best at each charge that the defect held. A relaxation stops, often at its first step in the second functional, once it is predicted to gain under 4 meV more in the first or 8 meV in the second, and that gain is counted. One that runs out of steps may have up to 50 meV left. The size correction (after Kumagai and Oba) uses a static permittivity of 8.3 to 10.5 by axis.", "Only the nearest neighbours are listed, so longer bonds may be left out.", "The remaining notes are on the crystal's structure and ground state.", "The gap in r²SCAN+rVV10 is typically 20 to 30% too narrow, by our tests."], "caution": "Some of these results are doubtful; see the notes after them.", "values": {"host_band_gap_eV": 2.94, "stable_charges": [1, 0, -1], "transition_levels": [{"charges": "+1/0", "above_valence_band_eV": 1.4, "below_conduction_band_eV": 1.53}, {"charges": "0/-1", "above_valence_band_eV": 1.56, "below_conduction_band_eV": 1.38}]}, "structure": {"cell": {"a": 5.703, "c": 9.33}, "sites": [["In", "2a", 0, 0, 0], ["As", "2c", 0, 0.5, 0.25], ["S", "8g", 0.2063, 0.2518, 0.3744]], "relaxed_in": "r²SCAN+rVV10", "starting_structure": "a calculated one from the Alexandria database"}, "ground_state": {"method": "r²SCAN+rVV10", "program": "our DFT code", "energy_above_hull_meV_per_atom": 84, "magnetic_order": "none"}, "notes_on_the_results": {"notes": ["VASP then ran HSE06 on three of the defect's structures and on the perfect cell, with the atoms held. Those are the states that were stable in r²SCAN or might become so, and the hybrid hasn't tested any other charge. The valence-band top is the perfect cell's highest level, moved by r²SCAN's step from its k-point to the true top, and the gap of 2.9 eV is HSE06's by our DFT code.", "As the Fermi level rises through the gap, the defect's charge goes from +1 to 0, then −1. (+1/0) lies 1.40 eV above the valence-band top and 1.53 eV below the conduction-band bottom. (0/−1) lies 1.56 eV above the valence-band top and 1.38 eV below the conduction-band bottom.", "Counting from the valence-band top, the study from r²SCAN+rVV10's energies, in the same gap, has (+1/0) at 1.20 eV; (0/−1) at 1.58 eV.", "At a charge of +1, it has 4 S at 2.02 Å, where As had 4 S at 2.18 Å. At a charge of 0, with one unpaired electron and 70% of the atoms' spin on two S, it has 2 S at 2.02 Å, where As had 4 S at 2.18 Å (of which 2 S are now 2.95 to 3.40 Å away), and lies 1.0 Å off the site, and one In atom has moved 1.5 Å towards the defect's site, and two S have formed a bond of 2.02 Å. At a charge of −1, it has 2 S at 2.07 Å, where As had 4 S at 2.18 Å (of which 2 S are now 3.18 to 3.46 Å away), and lies 1.5 Å off the site, and one In atom has moved 1.7 Å towards the defect's site, and two S have formed a bond of 2.05 Å.", "The charge 0 is stable by only 0.08 eV, which is within this method's error, so it may not be stable at all. HSE06 often makes so wide a gap too narrow, by a few tenths of an eV or, in the widest, by over 2 eV, so levels may lie further from one edge or both than is given, and one just inside the true gap may be missed."], "on_the_method": {"known_error": "This sort of defect wasn't checked systematically, but donors' levels deeper than 0.1 eV were 0.3 eV from measured ones on average, and anion vacancies' 0.5 eV."}}, "run_times": {"this_property": ["Our DFT code, r²SCAN single point, 2 runs (6 atoms): 6 s (4×4×4 k-mesh) and 8 s (245 k-points) on 4 vCPUs.", "Our DFT code, r²SCAN single point with band energies, 2 runs (6 atoms, 4×4×4 k-mesh): 6 s (bands at 18 k-points) and 12 s (bands at 81 k-points) on 4 vCPUs (Intel Xeon 6975P-C).", "Our DFT code, HSE06 single point with band energies (6 atoms, 4×4×4 k-mesh, bands at 2 k-points): 19 s on 16 vCPUs (AMD EPYC).", "Our DFT code, r²SCAN single point with band energies (6 atoms, 5×5×5 k-mesh, bands at 4 k-points): 7 s on 4 vCPUs (AMD EPYC).", "Our DFT code, r²SCAN DFPT Γ-point phonons, permittivity and Born charges with their ground state (6 atoms, 5×5×5 k-mesh, further k-points of its own for the field's response): 26 s on 4 vCPUs (Intel Xeon 6975P-C).", "pydefect, finite-size charge corrections, 13 runs: 2 to 3 s each on 4 vCPUs (AMD EPYC), summing to 33 s.", "Its runs, timed or not, include those on the perfect crystal, and the semilocal search for the defect's structures."]}}